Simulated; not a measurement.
{"formula": "Bi2MoO6", "space_group": "P2_1/c", "property": "permittivity and refractive index", "units": {}, "notes": ["The starting structure is a measured one from the Crystallography Open Database, with 144 atoms in the primitive cell.", "The ground states with a U are in PBE+U (U = 4.38 eV on Mo).", "A method without structure_from relaxed the crystal itself. Its time sums all of its runs on this crystal, with any search of magnetic orders. A method with structure_from starts from that ground state, whose runs its time leaves out, and so does one with relaxed_again_from, which then relaxes the crystal by its own method. Runs on elements and free atoms, which many crystals share, are mostly left out too. Machines differ, so like runs' times can differ severalfold. K-points are counted before symmetry."], "caution": "Some of these results are doubtful; see the notes after them.", "calculated": {"the local density approximation": [{"method": "LDA", "program": "dft", "structure_from": "LDA", "calculation": "the dielectric response", "qualified_as": {"refractive index": "of the electrons alone, at long wavelengths", "birefringence": "of the electrons alone, at long wavelengths; in size"}, "caution": "Some of these results are doubtful; see the notes after them.", "values": {"electronic permittivity": 6.03, "refractive index": 2.46, "birefringence": 0.0473}, "details": {"electronic permittivity": "a mean over directions, with 5.96 along a, 5.95 across it in the plane of a and b, and 6.18 normal to that of the calculated P2_1/c cell", "refractive index": "a mean over directions, with 2.44 along a, 2.44 across it in the plane of a and b, and 2.49 normal to that of the calculated P2_1/c cell"}, "vCPU_hours": 44, "longest_run": "LDA DFPT Γ-point phonons, permittivity and Born charges with their ground state (144 atoms, 8 k-points, further k-points of its own for the field's response): 2.7 h on 16 vCPUs (Intel Xeon)", "notes_on_the_results": {"notes": ["The static permittivity is too unsure to count as a result. A polar vibration, at 47 cm⁻¹, is too near zero to tell whether the crystal would distort, since for such a vibration a real frequency under 60 cm⁻¹ can't be told from an imaginary one."]}}], "GGAs": [{"method": "BLYP", "program": "dft", "structure_from": "BLYP", "calculation": "the dielectric response", "qualified_as": {"refractive index": "of the electrons alone, at long wavelengths", "birefringence": "of the electrons alone, at long wavelengths; in size"}, "caution": "Some of these results are doubtful; see the notes after them.", "values": {"static permittivity": 33.4, "electronic permittivity": 4.89, "refractive index": 2.21, "birefringence": 0.0144}, "details": {"static permittivity": "a mean over directions, with 31.8 along a, 31.8 across it in the plane of a and b, and 36.5 normal to that of the calculated P2_1/c cell", "electronic permittivity": "a mean over directions, with 4.87 along a, 4.93 across it in the plane of a and b, and 4.88 normal to that of the calculated P2_1/c cell", "refractive index": "a mean over directions, with 2.21 along a, 2.22 across it in the plane of a and b, and 2.21 normal to that of the calculated P2_1/c cell"}, "vCPU_hours": 29, "longest_run": "BLYP DFPT Γ-point phonons, permittivity and Born charges with their ground state (144 atoms, 8 k-points, further k-points of its own for the field's response): 1.8 h on 16 vCPUs (Intel Xeon)", "notes_on_the_results": {"notes": ["Its relaxation moved far from the starting structure, so its bonding may differ from the real crystal's."]}}, {"method": "PBE", "program": "dft", "structure_from": "PBE", "calculation": "the dielectric response", "qualified_as": {"refractive index": "of the electrons alone, at long wavelengths", "birefringence": "of the electrons alone, at long wavelengths; in size"}, "caution": "Some of these results are doubtful; see the notes after them.", "values": {"static permittivity": 36.2, "electronic permittivity": 5.38, "refractive index": 2.32, "birefringence": 0.0298}, "details": {"static permittivity": "a mean over directions, with 34.4 along a, 30.7 across it in the plane of a and b, and 43.4 normal to that of the calculated P2_1/c cell", "electronic permittivity": "a mean over directions, with 5.34 along a, 5.33 across it in the plane of a and b, and 5.45 normal to that of the calculated P2_1/c cell", "refractive index": "a mean over directions, with 2.31 along a, 2.31 across it in the plane of a and b, and 2.34 normal to that of the calculated P2_1/c cell"}, "vCPU_hours": 352, "longest_run": "PBE DFPT Γ-point phonons, permittivity and Born charges with their ground state (144 atoms, 8 k-points, 32-point k-mesh for the field's response in a reduced basis): 11 h on 32 vCPUs (AMD EPYC)"}, {"method": "PBEsol", "program": "dft", "structure_from": "PBEsol", "calculation": "the dielectric response", "qualified_as": {"refractive index": "of the electrons alone, at long wavelengths", "birefringence": "of the electrons alone, at long wavelengths; in size"}, "caution": "Some of these results are doubtful; see the notes after them.", "values": {"electronic permittivity": 5.78, "refractive index": 2.4, "birefringence": 0.0387}, "details": {"electronic permittivity": "a mean over directions, with 5.72 along a, 5.71 across it in the plane of a and b, and 5.9 normal to that of the calculated P2_1/c cell", "refractive index": "a mean over directions, with 2.39 along a, 2.39 across it in the plane of a and b, and 2.43 normal to that of the calculated P2_1/c cell"}, "vCPU_hours": 45, "longest_run": "PBEsol DFPT Γ-point phonons, permittivity and Born charges with their ground state (144 atoms, 8 k-points, further k-points of its own for the field's response): 2.8 h on 16 vCPUs (Intel Xeon)", "notes_on_the_results": {"notes": ["The static permittivity is too unsure to count as a result. A polar vibration, at 31 cm⁻¹, is too near zero to tell whether the crystal would distort, since for such a vibration a real frequency under 60 cm⁻¹ can't be told from an imaginary one."]}}, {"method": "revPBE", "program": "dft", "structure_from": "revPBE", "calculation": "the dielectric response", "qualified_as": {"refractive index": "of the electrons alone, at long wavelengths", "birefringence": "of the electrons alone, at long wavelengths; in size"}, "caution": "Some of these results are doubtful; see the notes after them.", "values": {"electronic permittivity": 4.29, "refractive index": 2.07, "birefringence": 0.0648}, "details": {"electronic permittivity": "a mean over directions, with 4.31 along a, 4.15 across it in the plane of a and b, and 4.39 normal to that of the calculated P2_1/c cell", "refractive index": "a mean over directions, with 2.08 along a, 2.04 across it in the plane of a and b, and 2.1 normal to that of the calculated P2_1/c cell"}, "vCPU_hours": 31, "longest_run": "revPBE DFPT Γ-point phonons, permittivity and Born charges with their ground state (144 atoms, 6 k-points, further k-points of its own for the field's response): 1.9 h on 16 vCPUs (AMD EPYC)", "notes_on_the_results": {"notes": ["Its relaxation moved far from the starting structure, so its bonding may differ from the real crystal's.", "The static permittivity is too unsure to count as a result. A polar vibration, at 13 cm⁻¹, is too near zero to tell whether the crystal would distort, since for such a vibration a real frequency under 60 cm⁻¹ can't be told from an imaginary one."]}}, {"method": "RPBE", "program": "dft", "structure_from": "RPBE", "calculation": "the dielectric response", "qualified_as": {"refractive index": "of the electrons alone, at long wavelengths", "birefringence": "of the electrons alone, at long wavelengths; in size"}, "caution": "Some of these results are doubtful; see the notes after them.", "values": {"static permittivity": 23.4, "electronic permittivity": 4.17, "refractive index": 2.04, "birefringence": 0.0385}, "details": {"static permittivity": "a mean over directions, with 26.5 along a, 21 across it in the plane of a and b, and 22.9 normal to that of the calculated P2_1/c cell", "electronic permittivity": "a mean over directions, with 4.2 along a, 4.08 across it in the plane of a and b, and 4.23 normal to that of the calculated P2_1/c cell", "refractive index": "a mean over directions, with 2.05 along a, 2.02 across it in the plane of a and b, and 2.06 normal to that of the calculated P2_1/c cell"}, "vCPU_hours": 32, "longest_run": "RPBE DFPT Γ-point phonons, permittivity and Born charges with their ground state (144 atoms, 6 k-points, further k-points of its own for the field's response): 2.0 h on 16 vCPUs (AMD EPYC)", "notes_on_the_results": {"notes": ["Its relaxation moved far from the starting structure, so its bonding may differ from the real crystal's."]}}], "GGAs with dispersion forces": [{"method": "PBE+D3", "program": "dft", "structure_from": "PBE+D3", "calculation": "the dielectric response", "qualified_as": {"refractive index": "of the electrons alone, at long wavelengths", "birefringence": "of the electrons alone, at long wavelengths; in size"}, "caution": "Some of these results are doubtful; see the notes after them.", "values": {"electronic permittivity": 5.64, "refractive index": 2.38, "birefringence": 0.0409}, "details": {"electronic permittivity": "a mean over directions, with 5.58 along a, 5.58 across it in the plane of a and b, and 5.76 normal to that of the calculated P2_1/c cell", "refractive index": "a mean over directions, with 2.36 along a, 2.36 across it in the plane of a and b, and 2.4 normal to that of the calculated P2_1/c cell"}, "vCPU_hours": 403, "longest_run": "PBE+D3 DFPT Γ-point phonons, permittivity and Born charges with their ground state (144 atoms, 8 k-points): 13 h on 32 vCPUs (AMD EPYC)", "notes_on_the_results": {"notes": ["The static permittivity is too unsure to count as a result. A polar vibration, at 43 cm⁻¹, is too near zero to tell whether the crystal would distort, since for such a vibration a real frequency under 60 cm⁻¹ can't be told from an imaginary one."]}}, {"method": "revPBE+D3", "program": "dft", "structure_from": "revPBE+D3", "calculation": "the dielectric response", "qualified_as": {"refractive index": "of the electrons alone, at long wavelengths", "birefringence": "of the electrons alone, at long wavelengths; in size"}, "caution": "Some of these results are doubtful; see the notes after them.", "values": {"electronic permittivity": 5.6, "refractive index": 2.37, "birefringence": 0.0437}, "details": {"electronic permittivity": "a mean over directions, with 5.53 along a, 5.53 across it in the plane of a and b, and 5.72 normal to that of the calculated P2_1/c cell", "refractive index": "a mean over directions, with 2.35 along a, 2.35 across it in the plane of a and b, and 2.39 normal to that of the calculated P2_1/c cell"}, "vCPU_hours": 46, "longest_run": "revPBE+D3 DFPT Γ-point phonons, permittivity and Born charges with their ground state (144 atoms, 8 k-points, further k-points of its own for the field's response): 2.9 h on 16 vCPUs (Intel Xeon)", "notes_on_the_results": {"notes": ["The static permittivity is too unsure to count as a result. A polar vibration, at 41 cm⁻¹, is too near zero to tell whether the crystal would distort, since for such a vibration a real frequency under 60 cm⁻¹ can't be told from an imaginary one."]}}], "meta-GGAs": [{"method": "r²SCAN", "program": "dft", "structure_from": "r²SCAN", "calculation": "the dielectric response", "qualified_as": {"refractive index": "of the electrons alone, at long wavelengths", "birefringence": "of the electrons alone, at long wavelengths; in size"}, "values": {"static permittivity": 29.7, "electronic permittivity": 5.08, "refractive index": 2.25, "birefringence": 0.0254}, "details": {"static permittivity": "a mean over directions, with 28.1 along a, 25.7 across it in the plane of a and b, and 35.1 normal to that of the calculated P2_1/c cell", "electronic permittivity": "a mean over directions, with 5.04 along a, 5.04 across it in the plane of a and b, and 5.15 normal to that of the calculated P2_1/c cell", "refractive index": "a mean over directions, with 2.25 along a, 2.25 across it in the plane of a and b, and 2.27 normal to that of the calculated P2_1/c cell"}, "vCPU_hours": 115, "longest_run": "r²SCAN DFPT Γ-point phonons, permittivity and Born charges with their ground state (144 atoms, 8 k-points, further k-points of its own for the field's response): 7.2 h on 16 vCPUs (Intel Xeon)"}, {"method": "r²SCAN", "program": "dft", "structure_from": "r²SCAN+rVV10", "calculation": "the dielectric response", "qualified_as": {"refractive index": "of the electrons alone, at long wavelengths", "birefringence": "of the electrons alone, at long wavelengths; in size"}, "values": {"electronic permittivity": 5.22, "refractive index": 2.29, "birefringence": 0.0306}, "details": {"electronic permittivity": "a mean over directions, with 5.18 along a, 5.18 across it in the plane of a and b, and 5.31 normal to that of the calculated P2_1/c cell", "refractive index": "a mean over directions, with 2.28 along a, 2.28 across it in the plane of a and b, and 2.3 normal to that of the calculated P2_1/c cell"}, "vCPU_hours": 88, "longest_run": "r²SCAN+rVV10 finite-difference Γ-point phonons with their ground state (144 atoms, 8 k-points): 5.1 h on 16 vCPUs (AMD EPYC)", "time_is_shared_with": ["r²SCAN+rVV10"]}, {"method": "r²SCAN", "program": "dft", "structure_from": "r²SCAN+D4", "calculation": "the dielectric response", "qualified_as": {"refractive index": "of the electrons alone, at long wavelengths", "birefringence": "of the electrons alone, at long wavelengths; in size"}, "values": {"electronic permittivity": 5.11, "refractive index": 2.26, "birefringence": 0.0283}, "details": {"electronic permittivity": "a mean over directions, with 5.06 along a, 5.09 across it in the plane of a and b, and 5.18 normal to that of the calculated P2_1/c cell", "refractive index": "a mean over directions, with 2.25 along a, 2.26 across it in the plane of a and b, and 2.28 normal to that of the calculated P2_1/c cell"}, "vCPU_hours": 187, "longest_run": "r²SCAN+D4 finite-difference Γ-point phonons with their ground state (144 atoms, 8 k-points): 11 h on 16 vCPUs (AMD EPYC)", "time_is_shared_with": ["r²SCAN+D4"]}, {"method": "r²SCAN+D3", "program": "dft", "structure_from": "r²SCAN+D3", "calculation": "the dielectric response", "qualified_as": {"refractive index": "of the electrons alone, at long wavelengths", "birefringence": "of the electrons alone, at long wavelengths; in size"}, "caution": "Some of these results are doubtful; see the notes after them.", "values": {"static permittivity": 28.2, "electronic permittivity": 5.18, "refractive index": 2.28, "birefringence": 0.0292}, "details": {"static permittivity": "a mean over directions, with 26.7 along a, 24.5 across it in the plane of a and b, and 33.5 normal to that of the calculated P2_1/c cell", "electronic permittivity": "a mean over directions, with 5.14 along a, 5.14 across it in the plane of a and b, and 5.26 normal to that of the calculated P2_1/c cell", "refractive index": "a mean over directions, with 2.27 along a, 2.27 across it in the plane of a and b, and 2.29 normal to that of the calculated P2_1/c cell"}, "vCPU_hours": 60, "longest_run": "r²SCAN+D3 DFPT Γ-point phonons, permittivity and Born charges with their ground state (144 atoms, 8 k-points, further k-points of its own for the field's response): 3.8 h on 16 vCPUs (Intel Xeon)"}, {"method": "r²SCAN+D4", "program": "dft", "structure_from": "r²SCAN+D4", "calculation": "the dielectric response", "values": {"static permittivity": 28.9}, "details": {"static permittivity": "a mean over directions, with 27.2 along a, 25.2 across it in the plane of a and b, and 34.2 normal to that of the calculated P2_1/c cell"}, "vCPU_hours": 187, "longest_run": "r²SCAN+D4 finite-difference Γ-point phonons with their ground state (144 atoms, 8 k-points): 11 h on 16 vCPUs (AMD EPYC)", "time_is_shared_with": ["r²SCAN"]}, {"method": "r²SCAN+rVV10", "program": "dft", "structure_from": "r²SCAN+rVV10", "calculation": "the dielectric response", "values": {"static permittivity": 28.1}, "details": {"static permittivity": "a mean over directions, with 26.3 along a, 24.2 across it in the plane of a and b, and 33.9 normal to that of the calculated P2_1/c cell"}, "vCPU_hours": 88, "longest_run": "r²SCAN+rVV10 finite-difference Γ-point phonons with their ground state (144 atoms, 8 k-points): 5.1 h on 16 vCPUs (AMD EPYC)", "time_is_shared_with": ["r²SCAN"]}], "functionals with a Hubbard U": [{"method": "PBE+U", "program": "dft", "structure_from": "PBE+U", "calculation": "the dielectric response", "qualified_as": {"refractive index": "of the electrons alone, at long wavelengths", "birefringence": "of the electrons alone, at long wavelengths; in size"}, "caution": "Some of these results are doubtful; see the notes after them.", "values": {"static permittivity": 36.5, "electronic permittivity": 5.38, "refractive index": 2.32, "birefringence": 0.0286}, "details": {"static permittivity": "a mean over directions, with 34.7 along a, 31.2 across it in the plane of a and b, and 43.7 normal to that of the calculated P2_1/c cell", "electronic permittivity": "a mean over directions, with 5.35 along a, 5.34 across it in the plane of a and b, and 5.45 normal to that of the calculated P2_1/c cell", "refractive index": "a mean over directions, with 2.31 along a, 2.31 across it in the plane of a and b, and 2.34 normal to that of the calculated P2_1/c cell"}, "vCPU_hours": 406, "longest_run": "PBE+U DFPT Γ-point phonons, permittivity and Born charges with their ground state (144 atoms, 8 k-points, 32-point k-mesh for the field's response in a reduced basis): 13 h on 32 vCPUs (AMD EPYC)"}], "hybrid functionals": [{"method": "HSE06", "program": "dft", "structure_from": "HSE06", "calculation": "the dielectric response", "qualified_as": {"refractive index": "of the electrons alone, at long wavelengths", "birefringence": "of the electrons alone, at long wavelengths; in size"}, "notes": ["The force constants come from a coarser k-mesh than usual, and are corrected by the change that r²SCAN shows between the two.", "Those differ slightly, which adds to the error of any difference between the runs, and can by itself fail a check."], "caution": "Some of these results are doubtful; see the notes after them.", "values": {"static permittivity": 33.3, "electronic permittivity": 4.59, "refractive index": 2.14, "birefringence": 0.0228}, "details": {"static permittivity": "a mean over directions, with 32.6 along a, 27.8 across it in the plane of a and b, and 39.5 normal to that of the calculated P2_1/c cell", "electronic permittivity": "a mean over directions, with 4.58 along a, 4.57 across it in the plane of a and b, and 4.61 normal to that of the calculated P2_1/c cell", "refractive index": "a mean over directions, with 2.14 along a, 2.14 across it in the plane of a and b, and 2.15 normal to that of the calculated P2_1/c cell"}, "vCPU_hours": 645, "longest_run": "HSE06 DFPT Γ-point phonons with their ground state (144 atoms, 3 k-points): 9.2 h on 32 vCPUs (AMD EPYC)", "notes_on_the_results": {"notes": ["The field's k-mesh was a little too coarse. So the response is corrected by two thirds of the change that r²SCAN shows from that mesh to a converged one, since HSE06's electronic permittivity changed by about that share in our tests."]}}, {"method": "HSE06+D3", "program": "dft", "structure_from": "HSE06+D3", "calculation": "the dielectric response", "qualified_as": {"refractive index": "of the electrons alone, at long wavelengths", "birefringence": "of the electrons alone, at long wavelengths; in size"}, "notes": ["The force constants come from a coarser k-mesh than usual, and are corrected by the change that r²SCAN shows between the two.", "Those differ slightly, which adds to the error of any difference between the runs, and can by itself fail a check."], "caution": "Some of these results are doubtful; see the notes after them.", "values": {"static permittivity": 27.2, "electronic permittivity": 4.83, "refractive index": 2.2, "birefringence": 0.0242}, "details": {"static permittivity": "a mean over directions, with 26 along a, 23.8 across it in the plane of a and b, and 31.8 normal to that of the calculated P2_1/c cell", "electronic permittivity": "a mean over directions, with 4.8 along a, 4.81 across it in the plane of a and b, and 4.89 normal to that of the calculated P2_1/c cell", "refractive index": "a mean over directions, with 2.19 along a, 2.19 across it in the plane of a and b, and 2.21 normal to that of the calculated P2_1/c cell"}, "vCPU_hours": 728, "longest_run": "HSE06 DFPT permittivity and Born charges with their ground state (144 atoms, 4 k-points): 11 h on 32 vCPUs (AMD EPYC)", "notes_on_the_results": {"notes": ["The field's k-mesh was a little too coarse. So the response is corrected by two thirds of the change that r²SCAN shows from that mesh to a converged one, since HSE06's electronic permittivity changed by about that share in our tests."]}}]}, "without_a_value": [{"methods": ["the dielectric response, on HSEsol", "the dielectric response, on PBE0", "the dielectric response, on B3LYP", "the dielectric response, on r²SCANh", "the dielectric response, on r²SCAN0"], "why": "It ran, and gave no value of this that we count. Its report says: Permittivity: no result. This cell's response would need more memory than we allow."}], "notes_on_the_results": {"notes_on_several_methods": [{"methods": ["BLYP", "PBE", "RPBE", "PBE+U", "HSE06"], "note": "The lowest frequency is too near zero to tell whether the crystal would distort, since for such a vibration a real one under 20 cm⁻¹ can't be told from an imaginary one."}, {"methods": ["PBE+D3", "revPBE+D3", "r²SCAN+D3", "HSE06+D3"], "note": "D3's coefficients change steeply with this crystal's size, which may have given it a false cell, energy, modulus or magnetic order."}]}}